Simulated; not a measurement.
{"material": "amorphous Nb₂Zr₂O₉ on GaN", "family": "amorphous insulators on GaN and silicon carbide", "design": {"channel": "GaN", "host": "Zr", "guest": "Nb", "share": 0.5, "nitrogen": 0}, "what": "one cell of amorphous Nb₂Zr₂O₉", "formula": "Nb16Zr16O72", "method": "Quenched from the melt with the learned potential PET-MAD, which also gave the vibrations, and relaxed with its cell in r²SCAN (our DFT code). The gap with vibrations is from one snapshot, so its difference from the gap at rest is noisy. A gap is at Γ. It passes over one filled level for every 20 anions, and up to as many empty ones that are spread over fewer than ten atoms. The number of empty levels that are passed over is 0 in r²SCAN, 0 in HSE06, and in dielectric-dependent PBE0 0 at rest and 2 in the snapshot. So those four gaps may not all end on the same level. With no empty level passed over in each, and the same filled ones, the gaps would be 3.71, 4.78, 5.43 and 4.87 eV. Our DFT code is version 0.2.0, and VASP is version 6.6.1, in our patched build r10. PET-MAD gives forces in two ways, as the gradient of its energy and by a quicker direct prediction, which needn't agree with it. This cell was quenched with the gradient, and the glasses in the method's own check against measurements with the direct forces. The optical permittivity is from r²SCAN in VASP.", "check_against_measurements": {"summary": "Barriers for holes were compared with 18 photoemission values from three groups, mostly of simple oxides on GaN. A change of insulator within one group's values was 0.63 eV off, against 1.03 eV for predicting no change, but among the metal oxides alone it was hardly better than predicting no change. Barriers for electrons failed the same check (1.6 eV off, no better than no change), and oxynitrides, the interface's own dipole and the other properties are unchecked.", "properties": {"barrier for holes": {"bar": "missed, with an error in a change of 0.63 eV, where 0.5 was allowed and predicting no change gives 1.03", "least_change_taken_as_resolved": "0.65 eV"}}, "failed": {"barrier for electrons": "an error in a change of 1.63 eV, against a bar of 0.50 and 1.60 for predicting no change"}}, "known_limit": "Against 12 measured cases on GaN and SiC, ten of this method's conduction edges were within about 0.8 eV, as often high as low. MgO's was about 3 eV too low, and that of an oxide of Al and Ti 1.5 eV too high. So a change in the barrier for electrons between insulators was no better than predicting none.", "caveats": ["By our own rule, a cell is partly crystallised if its cations' strongest Bragg peak is over half a perfect crystal's. Glassy ones have 0.15 to 0.4 of it, and some lie between.", "The hybrid's gaps of these glasses can miss those of real films by about 2 eV either way. Silica's is 9.9 eV against a measured 8.9 (Afanas'ev and Stesmans, 2000), and MgO's barriers on GaN are 2.3 eV for holes and 0.1 for electrons, against a measured 1.2 and 2.8 (Supardan and colleagues, 2019)."], "quench_ps": 13.8, "partly_crystallised": false, "density_g_cm3": 4.401, "optical_permittivity_zz": 4.211, "gap_ev": {"r2scan": 3.708, "hse06": 4.777, "dielectric_dependent_pbe0": 5.43, "dielectric_dependent_pbe0_with_vibrations": 5.15}, "cations": {"Nb": {"anions_around": 5.562, "median_bond_angstrom": 1.955}, "Zr": {"anions_around": 6.0, "median_bond_angstrom": 2.1}}, "largest_force_left_ev_angstrom": 0.039, "structure_from_learned_potential": {"lattice_angstrom": [[11.588, 0.0, 0.0], [0.0, 11.588, 0.0], [0.0, 0.0, 11.588]], "sites_fractional": [["O", 0.3445, 0.3343, 0.9661], ["O", 0.1978, 0.8551, 0.0934], ["O", 0.5937, 0.905, 0.5435], ["O", 0.246, 0.0154, 0.3481], ["O", 0.6963, 0.217, 0.4311], ["O", 0.0559, 0.3837, 0.597], ["O", 0.1584, 0.8849, 0.5991], ["O", 0.5146, 0.6332, 0.0727], ["Zr", 0.3642, 0.7021, 0.4146], ["O", 0.7868, 0.4252, 0.5047], ["Zr", 0.8505, 0.7367, 0.15], ["O", 0.7293, 0.6964, 0.9105], ["O", 0.0356, 0.1301, 0.2348], ["Zr", 0.4478, 0.8613, 0.6394], ["Zr", 0.1906, 0.489, 0.5547], ["O", 0.1535, 0.1317, 0.5524], ["Nb", 0.7295, 0.1049, 0.024], ["O", 0.7875, 0.1176, 0.1871], ["O", 0.4394, 0.6659, 0.5661], ["O", 0.5463, 0.9447, 0.77], ["Nb", 0.0515, 0.2117, 0.6512], ["Nb", 0.8688, 0.6094, 0.9044], ["Zr", 0.6392, 0.8343, 0.8727], ["O", 0.9229, 0.6221, 0.767], ["O", 0.5818, 0.479, 0.6544], ["O", 0.1051, 0.295, 0.0593], ["Nb", 0.3881, 0.3436, 0.3548], ["O", 0.5512, 0.3766, 0.0446], ["O", 0.3245, 0.7797, 0.7355], ["O", 0.2863, 0.3488, 0.4951], ["Nb", 0.651, 0.0401, 0.4835], ["O", 0.1741, 0.4389, 0.8565], ["O", 0.325, 0.4902, 0.6759], ["O", 0.394, 0.4476, 0.2294], ["O", 0.2537, 0.5531, 0.0518], ["O", 0.7331, 0.3016, 0.7159], ["Nb", 0.1293, 0.4545, 0.0167], ["O", 0.2071, 0.2677, 0.7165], ["O", 0.9316, 0.2288, 0.5366], ["Nb", 0.9354, 0.3809, 0.472], ["O", 0.5493, 0.7209, 0.7536], ["O", 0.7874, 0.4541, 0.8965], ["O", 0.7169, 0.9517, 0.9919], ["Zr", 0.1027, 0.6006, 0.3057], ["Zr", 0.6488, 0.3307, 0.5614], ["Nb", 0.172, 0.9052, 0.4382], ["Nb", 0.0909, 0.2784, 0.222], ["O", 0.4059, 0.0873, 0.9122], ["O", 0.9839, 0.0782, 0.7116], ["O", 0.7798, 0.8994, 0.7789], ["Zr", 0.316, 0.1839, 0.5848], ["O", 0.6064, 0.1469, 0.612], ["Zr", 0.5154, 0.1134, 0.7695], ["Zr", 0.4176, 0.4954, 0.0572], ["O", 0.4225, 0.2645, 0.7226], ["O", 0.9709, 0.2945, 0.7928], ["O", 0.9821, 0.9698, 0.9665], ["O", 0.261, 0.5566, 0.4073], ["O", 0.1074, 0.4647, 0.1998], ["O", 0.9609, 0.6758, 0.2626], ["O", 0.8986, 0.8985, 0.1897], ["O", 0.9619, 0.3317, 0.3223], ["Zr", 0.9106, 0.0211, 0.2934], ["Nb", 0.099, 0.8452, 0.9694], ["O", 0.8234, 0.1216, 0.8738], ["O", 0.3394, 0.0985, 0.1165], ["O", 0.0221, 0.8567, 0.7798], ["O", 0.037, 0.5204, 0.4411], ["O", 0.469, 0.2365, 0.2382], ["Nb", 0.9144, 0.973, 0.8174], ["O", 0.1492, 0.6437, 0.6289], ["O", 0.6782, 0.7955, 0.1789], ["O", 0.7967, 0.0071, 0.4322], ["O", 0.947, 0.7393, 0.0026], ["O", 0.2175, 0.9321, 0.8928], ["O", 0.1929, 0.7589, 0.3593], ["O", 0.7944, 0.2755, 0.0184], ["Zr", 0.651, 0.2115, 0.2658], ["O", 0.4921, 0.8494, 0.9918], ["O", 0.2339, 0.2712, 0.2829], ["Nb", 0.165, 0.7691, 0.7242], ["O", 0.0234, 0.9374, 0.4012], ["Zr", 0.4591, 0.208, 0.0314], ["O", 0.4225, 0.906, 0.1925], ["O", 0.7866, 0.5785, 0.1012], ["O", 0.9906, 0.5159, 0.9911], ["O", 0.6067, 0.1777, 0.9105], ["O", 0.7088, 0.3637, 0.2304], ["Zr", 0.3961, 0.0638, 0.2819], ["Nb", 0.4787, 0.5807, 0.7088], ["Zr", 0.3419, 0.9495, 0.017], ["Nb", 0.3143, 0.3775, 0.8045], ["O", 0.3577, 0.8615, 0.4819], ["Nb", 0.5261, 0.7761, 0.1534], ["O", 0.569, 0.0454, 0.3432], ["O", 0.4307, 0.5078, 0.857], ["O", 0.5882, 0.1177, 0.1137], ["O", 0.1479, 0.7127, 0.8815], ["O", 0.4771, 0.7012, 0.2916], ["Nb", 0.824, 0.2945, 0.8443], ["O", 0.3957, 0.1736, 0.4303], ["Zr", 0.7175, 0.4265, 0.0738], ["O", 0.5182, 0.3774, 0.4425], ["O", 0.3881, 0.0378, 0.6507]]}, "structure_after_r2scan": {"lattice_angstrom": [[11.634, -0.184, 0.033], [-0.184, 11.5, -0.288], [0.033, -0.288, 11.567]], "sites_fractional": [["O", 0.3546, 0.3357, 0.9701], ["O", 0.1993, 0.8639, 0.0876], ["O", 0.5831, 0.897, 0.5254], ["O", 0.2438, 0.9995, 0.3382], ["O", 0.7159, 0.2065, 0.4323], ["O", 0.0721, 0.3685, 0.5899], ["O", 0.1552, 0.8826, 0.6118], ["O", 0.5183, 0.6356, 0.0672], ["Zr", 0.3496, 0.7071, 0.4117], ["O", 0.7988, 0.4065, 0.5387], ["Zr", 0.8451, 0.7447, 0.1589], ["O", 0.7308, 0.7009, 0.9068], ["O", 0.0405, 0.1372, 0.2368], ["Zr", 0.4493, 0.8681, 0.6406], ["Zr", 0.195, 0.4928, 0.557], ["O", 0.1709, 0.1076, 0.5471], ["Nb", 0.7385, 0.1113, 0.0376], ["O", 0.7907, 0.1247, 0.1965], ["O", 0.4268, 0.6554, 0.5574], ["O", 0.5683, 0.9563, 0.7587], ["Nb", 0.0654, 0.1979, 0.6426], ["Nb", 0.8636, 0.6066, 0.9027], ["Zr", 0.6444, 0.8373, 0.8654], ["O", 0.9177, 0.6127, 0.7655], ["O", 0.5706, 0.4742, 0.6391], ["O", 0.104, 0.2995, 0.0592], ["Nb", 0.3876, 0.3451, 0.3547], ["O", 0.554, 0.3818, 0.0548], ["O", 0.3346, 0.7817, 0.7415], ["O", 0.3146, 0.3613, 0.5043], ["Nb", 0.6418, 0.0315, 0.4665], ["O", 0.1761, 0.4233, 0.8647], ["O", 0.3176, 0.4932, 0.6873], ["O", 0.4031, 0.4606, 0.2441], ["O", 0.2576, 0.5517, 0.0581], ["O", 0.6953, 0.2637, 0.7247], ["Nb", 0.1239, 0.4603, 0.0195], ["O", 0.2138, 0.2591, 0.7102], ["O", 0.9559, 0.2044, 0.5172], ["Nb", 0.9403, 0.3669, 0.4801], ["O", 0.5526, 0.7241, 0.7423], ["O", 0.7794, 0.4466, 0.8919], ["O", 0.7185, 0.957, 0.995], ["Zr", 0.079, 0.6059, 0.3243], ["Zr", 0.6467, 0.3201, 0.5613], ["Nb", 0.1635, 0.9191, 0.4524], ["Nb", 0.0872, 0.2883, 0.2211], ["O", 0.4226, 0.0853, 0.9044], ["O", 0.0015, 0.0715, 0.7168], ["O", 0.7894, 0.8958, 0.7765], ["Zr", 0.3319, 0.178, 0.5871], ["O", 0.5747, 0.1461, 0.5839], ["Zr", 0.5381, 0.1264, 0.7675], ["Zr", 0.419, 0.4961, 0.0713], ["O", 0.4292, 0.2683, 0.7299], ["O", 0.9459, 0.2886, 0.7623], ["O", 0.9847, 0.9746, 0.9733], ["O", 0.2444, 0.5573, 0.4051], ["O", 0.0918, 0.4766, 0.2011], ["O", 0.9406, 0.6804, 0.2774], ["O", 0.9075, 0.9073, 0.1932], ["O", 0.9553, 0.334, 0.3227], ["Zr", 0.91, 0.0331, 0.302], ["Nb", 0.0912, 0.8432, 0.9742], ["O", 0.8297, 0.1185, 0.8769], ["O", 0.3363, 0.0978, 0.1028], ["O", 0.0213, 0.8483, 0.7895], ["O", 0.0259, 0.5179, 0.4586], ["O", 0.4557, 0.2387, 0.2296], ["Nb", 0.9223, 0.9725, 0.8222], ["O", 0.156, 0.6453, 0.6358], ["O", 0.6753, 0.8027, 0.1855], ["O", 0.7859, 0.99, 0.4215], ["O", 0.9457, 0.7403, 0.0103], ["O", 0.2146, 0.9252, 0.8832], ["O", 0.1753, 0.7617, 0.3744], ["O", 0.81, 0.2792, 0.0191], ["Zr", 0.6388, 0.2308, 0.2804], ["O", 0.4965, 0.8463, 0.9804], ["O", 0.2283, 0.2939, 0.289], ["Nb", 0.1729, 0.7756, 0.7352], ["O", 0.0189, 0.9521, 0.4139], ["Zr", 0.4656, 0.2101, 0.0315], ["O", 0.4218, 0.9122, 0.174], ["O", 0.7835, 0.5848, 0.0964], ["O", 0.9869, 0.5164, 0.9851], ["O", 0.6196, 0.1862, 0.92], ["O", 0.7188, 0.369, 0.2321], ["Zr", 0.3849, 0.0629, 0.2688], ["Nb", 0.4747, 0.5823, 0.6996], ["Zr", 0.3454, 0.9475, 0.9987], ["Nb", 0.323, 0.3798, 0.8111], ["O", 0.3493, 0.864, 0.4906], ["Nb", 0.5247, 0.7827, 0.1468], ["O", 0.5581, 0.0506, 0.3329], ["O", 0.4377, 0.508, 0.8533], ["O", 0.5954, 0.1332, 0.1205], ["O", 0.144, 0.7078, 0.8853], ["O", 0.4554, 0.7181, 0.28], ["Nb", 0.8114, 0.283, 0.8394], ["O", 0.3804, 0.1729, 0.4205], ["Zr", 0.7223, 0.426, 0.0749], ["O", 0.5442, 0.3469, 0.4151], ["O", 0.3918, 0.0378, 0.6609]]}, "run_times": ["r²SCAN and HSE06 on the channel's crystal in our DFT code (4 atoms): 11 s on 16 vCPUs (Intel Xeon).", "melt and quench of the insulator on the channel with PET-MAD, 10 runs (281 atoms): 686 to 1,755 s each on 16 vCPUs (AMD EPYC, Intel Xeon).", "r²SCAN relaxation of the stack in our DFT code, 10 runs (371 atoms): 655 to 1,370 s each on 16 vCPUs (Intel Xeon).", "melt, quench and vibrations of the glass with PET-MAD, on its energy's gradient, 6 runs (104 atoms): 2,337 to 2,603 s each on 4 vCPUs (Intel Xeon).", "r²SCAN relaxation of the glass in our DFT code, 6 runs (104 atoms): 203 to 690 s each on 16 vCPUs (AMD EPYC, Intel Xeon).", "levels of the glass in our DFT code, once with HSE06 and twice with dielectric-dependent PBE0, 6 runs (104 atoms): 228 to 450 s each on 16 vCPUs (AMD EPYC, Intel Xeon)."]}